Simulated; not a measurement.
{"formula": "ScPdSn", "space_group": "P-62m", "property": "Bader charges", "method": {"name": "r²SCAN, with Bader's analysis of the density", "program": "our DFT code", "known_error": "In our tests on over 100 crystals, our DFT code's and VASP's mean charges of an element differed by 0.01 e in the median, and by about 0.3 e at most, in perchlorates, where our DFT code's match a calculation with all the electrons."}, "notes": ["Sites are numbered by element in the order of the structure's list, and are given only where an element's atoms differ by 0.05 e or more.", "A Bader charge is not an oxidation state: in a salt it's usually smaller, and in an alloy it also counts how the atoms share the space.", "Our own script averages the atoms' charges, and gives any maximum of the density on a bond between two like atoms of a non-metal or metalloid to those atoms.", "Electrons between the atoms, as in an electride, count as an atom's unless the density has a maximum there.", "The values leave out spin–orbit coupling."], "structure": {"cell": {"a": 6.971, "c": 4.243}, "sites": [["Sc", "3f", 0.4373, 0, 0], ["Pd", "3g", 0.755, 0, 0.5], ["Sn", "1a", 0, 0, 0], ["Sn", "2d", "1/3", "2/3", 0.5]], "relaxed_in": "r²SCAN", "starting_structure": "a guess, made by putting other elements into a known structure and scaling its cell"}, "values": {"mean_charges_e": {"Sc": 1.55, "Pd": -0.94, "Sn": -0.61}, "charges_of_unlike_sites_e": {"Sn1": -0.06, "Sn2": -0.88}, "mean_basin_volumes_Å3": {"Sc": 12.2, "Pd": 22.2, "Sn": 25.1}}, "ground_state": {"method": "r²SCAN", "program": "our DFT code", "energy_above_hull_meV_per_atom": 69, "magnetic_order": "none"}, "notes_on_the_results": {"notes": ["The remaining notes are on the crystal's structure and ground state.", "The crystal lies 69 meV per atom above another structure of this formula, one from the Materials Project in space group P-62c."]}, "run_times": {"this_property": ["Our DFT code, r²SCAN single point with Bader charges (9 atoms, 588 k-points): 61 s on 4 vCPUs (Intel Xeon)."]}}